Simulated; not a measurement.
{"material": "amorphous Si₅₁Al₄₉ oxynitride with 51% N", "family": "silicate glasses and oxynitrides", "design": {"base": "Al", "second": "Si", "second_percent": 51, "third": null, "third_percent": 0, "fourth": null, "fourth_percent": 0, "nitrogen": 51}, "nominal_atomic_percent": {"Al": 20.43, "N": 29.74, "O": 28.57, "Si": 21.26}, "method": "One cell of this glass, which learned potentials quenched from the melt and DFT then relaxed. One cell's values scatter about the glass's. Springs kept the hot anions from pairing. So fast a quench leaves more disorder than a real glass has, and the composition may really crystallise or unmix. VASP then calculated the cells in r²SCAN+rVV10 at one k-point, without spin. A cell counts as relaxed if no force is over 0.15 eV/Å. A learned potential proposes how the ions follow a strain or a field, and directions in which it slides are pinned. That can leave one cell's modulus a fifth too high. The moduli are Voigt's averages, an upper bound. Neighbours are counted within 1.32 times the cation's usual distance to its three nearest anions, and their means are over the cations. The mean bond length averages each kind of bond's median. The formation energy is from the elements' crystals and molecules, whose runs had their own cutoff and k-meshes, with no correction. The electrons' responses are plain r²SCAN's. The spectrum is of independent electrons on a finer mesh, with the empty bands raised by HSE06's shift. Tauc's line is fitted where α is 30,000 to 200,000 per cm, and no gap is given where it ends well below the cells' lowest transitions. The index is at 633 nm, from ε∞ in a finite field, with that spectrum's dispersion.", "check_against_measurements": {"summary": "Against measurements on dense films and bulk glasses of oxides and oxynitrides, this method's mean error, and its root-mean-square error in a change, were: density 1% low and 5% (45 cases); Young's modulus 18% low and 21% (29 cases); index 1% high and 3% (34 cases); dielectric constant κ 3% low and 37% (76 cases); Tauc gap 13% low and 23% (31 cases, and 1 with no value). Over amorphous materials of all sorts, they were 1% high and 2% for 50 bond lengths, and 1% high and 13% for 53 coordination numbers. No formation energy or thermal conductivity was compared.", "properties": {"density": {"bar": "met", "least_change_taken_as_resolved": "12%"}, "Young's modulus": {"bar": "missed, with an error in a change of 21% (23% among films), against a bar of 11% and 64% for predicting no change", "least_change_taken_as_resolved": "26%"}, "refractive index": {"bar": "missed, with an error in a change of 4.1% among films, against a bar of 3.5% and 19% for predicting no change", "least_change_taken_as_resolved": "7%"}, "dielectric constant κ": {"bar": "missed, with an error in a change of 37% (45% among films), against a bar of 15% and 90% for predicting no change", "least_change_taken_as_resolved": "45%"}, "Tauc gap": {"bar": "missed, with an error in a change of 23%, against a bar of 9% and 39% for predicting no change", "least_change_taken_as_resolved": "26%"}, "mean bond length": {"bar": "missed, with an error in a change of 2.7% among films, against a bar of 2% and 22% for predicting no change", "least_change_taken_as_resolved": "4%"}, "mean coordination number": {"bar": "missed, with an error in a change of 13% (15% among films), against a bar of 10% and 69% for predicting no change", "least_change_taken_as_resolved": "17%"}}}, "atoms_in_the_cell": {"Al": 21, "N": 31, "O": 29, "Si": 22}, "density_g_per_cm3": 3.002, "youngs_modulus_gpa": 179.427, "mean_coordination": 4.07, "mean_bond_length_angstrom": 1.774, "formation_energy_ev_per_atom": -2.035, "static_dielectric_constant": 8.114, "refractive_index": 1.855, "tauc_gap_ev": 4.8, "bulk_modulus_gpa": 128.079, "shear_modulus_gpa": 70.835, "electronic_dielectric_constant": 3.361, "hse06_gap_between_levels_at_gamma_ev": 4.425, "failures": [], "structure_from_the_learned_potential": {"cubic_cell_side_angstrom": 10.496, "positions_angstrom": {"Al": [[8.984, 0.708, 7.97], [4.042, 7.626, 6.086], [8.356, 8.795, 6.201], [3.426, 10.26, 3.539], [6.689, 9.858, 3.357], [9.035, 6.098, 10.088], [3.436, 2.697, 5.091], [2.597, 9.265, 0.869], [9.315, 0.86, 4.713], [6.088, 7.156, 4.542], [7.184, 2.019, 2.155], [8.558, 0.399, 0.134], [7.706, 3.59, 7.045], [1.105, 4.56, 0.543], [4.259, 8.762, 8.568], [8.755, 3.08, 9.753], [0.633, 7.169, 1.856], [2.692, 6.704, 9.502], [0.732, 1.713, 10.365], [5.119, 8.173, 0.903], [8.897, 6.622, 4.059]], "N": [[3.802, 8.909, 2.247], [3.868, 4.107, 2.402], [0.117, 10.13, 4.075], [7.19, 6.296, 3.549], [6.142, 1.091, 6.335], [5.363, 1.693, 1.69], [2.435, 4.264, 4.818], [3.315, 7.378, 7.715], [1.226, 3.839, 2.248], [2.784, 5.183, 10.462], [10.304, 2.371, 4.125], [10.115, 4.701, 5.82], [3.652, 2.123, 6.793], [7.967, 2.99, 5.34], [2.889, 1.675, 3.468], [2.107, 6.427, 2.832], [6.058, 3.443, 7.826], [7.737, 5.393, 6.745], [6.907, 8.882, 4.954], [4.961, 1.47, 9.258], [4.717, 6.509, 1.587], [0.578, 1.181, 1.665], [7.435, 8.018, 7.646], [0.984, 8.898, 1.515], [7.488, 0.995, 3.7], [5.411, 3.993, 0.042], [7.571, 1.994, 0.304], [8.279, 7.816, 10.4], [2.037, 1.832, 9.1], [9.033, 10.468, 6.349], [8.919, 9.977, 1.68]], "O": [[1.416, 6.236, 6.532], [5.77, 8.703, 9.711], [5.161, 2.614, 4.303], [5.876, 6.059, 8.722], [3.088, 0.382, 0.511], [5.085, 10.314, 4.196], [4.85, 9.14, 6.717], [2.63, 9.535, 4.92], [5.552, 6.645, 6.172], [1.291, 0.927, 6.405], [8.158, 5.461, 1.082], [3.245, 10.119, 8.477], [7.109, 3.623, 2.713], [9.701, 6.11, 8.344], [3.506, 8.145, 10.255], [6.693, 8.72, 1.94], [0.935, 8.807, 6.634], [7.831, 10.207, 9.118], [7.883, 4.569, 9.373], [10.424, 3.37, 10.292], [1.444, 3.534, 7.203], [1.193, 7.491, 9.013], [9.286, 7.266, 5.684], [9.921, 0.81, 9.572], [9.216, 4.903, 3.466], [0.126, 6.049, 0.567], [4.289, 7.307, 4.304], [8.7, 2.464, 8.065], [9.387, 7.521, 2.568]], "Si": [[4.312, 2.507, 2.732], [5.73, 2.259, 0.104], [9.332, 5.894, 6.804], [3.351, 0.847, 9.495], [2.364, 4.724, 3.144], [7.719, 5.066, 2.531], [0.104, 10.126, 2.297], [4.215, 4.966, 0.932], [1.59, 7.586, 7.467], [7.377, 8.619, 9.205], [6.212, 4.513, 9.141], [1.319, 4.668, 6.057], [6.681, 2.002, 4.903], [5.754, 10.028, 5.723], [3.627, 7.242, 2.741], [6.679, 6.517, 7.352], [5.166, 2.024, 7.586], [2.053, 2.035, 7.416], [1.032, 2.28, 2.885], [9.394, 3.684, 4.644], [8.34, 8.383, 1.501], [1.163, 9.999, 5.502]]}}, "structure_relaxed_by_dft": {"cubic_cell_side_angstrom": 10.484, "positions_angstrom": {"Al": [[8.98, 0.712, 7.962], [4.022, 7.616, 6.07], [8.368, 8.788, 6.196], [3.424, 10.241, 3.549], [6.693, 9.848, 3.345], [9.027, 6.083, 10.08], [3.422, 2.685, 5.089], [2.599, 9.262, 0.868], [9.301, 0.853, 4.703], [6.088, 7.146, 4.542], [7.174, 2.017, 2.155], [8.56, 0.403, 0.14], [7.702, 3.594, 7.042], [1.102, 4.555, 0.535], [4.248, 8.747, 8.552], [8.75, 3.08, 9.74], [0.635, 7.157, 1.857], [2.675, 6.7, 9.49], [0.742, 1.711, 10.355], [5.113, 8.163, 0.897], [8.894, 6.61, 4.05]], "N": [[3.798, 8.899, 2.244], [3.862, 4.099, 2.394], [0.122, 10.112, 4.065], [7.183, 6.299, 3.528], [6.126, 1.088, 6.326], [5.36, 1.687, 1.69], [2.432, 4.261, 4.818], [3.296, 7.362, 7.701], [1.229, 3.827, 2.238], [2.777, 5.171, 10.442], [10.288, 2.362, 4.121], [10.101, 4.685, 5.817], [3.651, 2.121, 6.79], [7.943, 3.002, 5.334], [2.88, 1.669, 3.465], [2.102, 6.421, 2.832], [6.049, 3.442, 7.814], [7.732, 5.397, 6.733], [6.913, 8.871, 4.95], [4.967, 1.456, 9.246], [4.709, 6.5, 1.579], [0.57, 1.177, 1.66], [7.433, 8.016, 7.63], [0.986, 8.887, 1.507], [7.487, 0.998, 3.699], [5.401, 3.986, 0.039], [7.564, 1.994, 0.303], [8.26, 7.797, 10.384], [2.046, 1.84, 9.097], [9.037, 10.462, 6.341], [8.903, 9.958, 1.682]], "O": [[1.378, 6.239, 6.529], [5.758, 8.694, 9.691], [5.148, 2.607, 4.301], [5.862, 6.06, 8.712], [3.089, 0.393, 0.52], [5.087, 10.3, 4.189], [4.842, 9.125, 6.71], [2.628, 9.508, 4.929], [5.541, 6.641, 6.167], [1.302, 0.941, 6.385], [8.164, 5.427, 1.077], [3.236, 10.107, 8.469], [7.086, 3.617, 2.714], [9.697, 6.09, 8.345], [3.498, 8.137, 10.24], [6.674, 8.717, 1.929], [0.918, 8.806, 6.636], [7.827, 10.2, 9.112], [7.871, 4.565, 9.355], [10.417, 3.365, 10.278], [1.45, 3.542, 7.209], [1.177, 7.504, 9.016], [9.287, 7.258, 5.67], [9.917, 0.816, 9.558], [9.202, 4.893, 3.468], [0.127, 6.041, 0.571], [4.287, 7.294, 4.295], [8.691, 2.466, 8.052], [9.381, 7.514, 2.563]], "Si": [[4.306, 2.501, 2.725], [5.73, 2.252, 0.103], [9.33, 5.885, 6.8], [3.353, 0.848, 9.486], [2.362, 4.717, 3.141], [7.705, 5.057, 2.528], [0.102, 10.106, 2.291], [4.206, 4.96, 0.923], [1.575, 7.584, 7.467], [7.369, 8.612, 9.189], [6.2, 4.511, 9.128], [1.314, 4.666, 6.055], [6.668, 2.004, 4.898], [5.755, 10.01, 5.72], [3.623, 7.235, 2.735], [6.673, 6.516, 7.345], [5.164, 2.02, 7.576], [2.056, 2.038, 7.416], [1.025, 2.273, 2.881], [9.376, 3.672, 4.643], [8.326, 8.366, 1.494], [1.153, 9.989, 5.498]]}}, "run_times": ["melt and quench on the learned potential PET-MAD-S 1.6 (with VASP's single points, to correct its pressure), 6 runs (96 to 103 atoms): 2,871 to 7,019 s each on 4 vCPUs (AMD EPYC, Intel Xeon).", "r²SCAN+rVV10 relaxation in VASP, 6 runs (96 to 103 atoms): 281 to 819 s each on 16 vCPUs (AMD EPYC, Intel Xeon).", "r²SCAN response to a field in VASP, 4 runs (96 to 103 atoms): 570 to 1,019 s each on 16 vCPUs (AMD EPYC, Intel Xeon).", "r²SCAN+rVV10 force constants in VASP, 4 runs (96 to 103 atoms): 394 to 610 s each on 16 vCPUs (AMD EPYC).", "r²SCAN+rVV10 elastic constants in VASP, 6 runs (96 to 103 atoms): 506 to 868 s each on 16 vCPUs (AMD EPYC, Intel Xeon).", "HSE06 levels in VASP, 4 runs (96 to 103 atoms): 110 to 136 s each on 16 vCPUs (AMD EPYC).", "r²SCAN optical spectrum in VASP, 4 runs (96 to 103 atoms): 347 to 608 s each on 16 vCPUs (AMD EPYC)."]}